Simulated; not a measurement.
{"formula": "MgTi2VO6", "space_group": "R3", "property": "magnetic ground state among collinear orders", "method": {"name": "r²SCAN+U (U = 1.4 eV on Ti and 1 eV on V)", "program": "dft", "known_error": "On oxides and halides with a U in our tests, it told rightly whether a magnet has a net moment or is an antiferromagnet in 158 of 184, missed measured ordered moments by 0.3 μB on average, and gave an order to 10 of 11 that really have none. Its competing phases and elements may have used one too. Put on one zero, their energies agreed within 0.13 meV per atom in nine of ten, but about one magnetic run in fifty ended in another state."}, "notes": ["The moments are spins alone, and a site's is that within a sphere whose radius is about 0.4 of its atom's shortest bond.", "A label such as Ti1 counts that element's sites, in the structure's order.", "In our tests on oxides, the gap in r²SCAN with a U missed measured ones by 0.5 eV on average, and was about as often too wide as too narrow."], "caution": "Some of these results are doubtful; see the notes after them.", "structure": {"cell": {"a": 5.081, "c": 13.844}, "sites": [["Mg", "3a", 0, 0, 0], ["Ti", "3a", 0, 0, 0.2099], ["Ti", "3a", 0, 0, 0.712], ["V", "3a", 0, 0, 0.5062], ["O", "9b", 0.0368, 0.3459, 0.2734], ["O", "9b", 0.0428, 0.6947, 0.7727]], "relaxed_in": "r²SCAN+U (U = 1.4 eV on Ti and 1 eV on V)", "starting_structure": "a calculated one from the Alexandria database"}, "values": {"magnetic_order": "antiferromagnetic", "kind_of_order_is_decided_in_this_method": true, "net_moment_μB_per_formula_unit": 0.0, "site_moments_μB": {"Ti1": [0.11, -0.11], "Ti2": [0.07, -0.07], "V": [2.02, -2.02]}, "list_of_orders": [{"order": "the ground state's order (spins opposed in none of the V–V pairs at 5.08 Å and all at 5.47 Å)", "energy_meV_per_magnetic_atom": -2.6}, {"order": "spins opposed in 2/3 of the V–V pairs at 5.08 Å and 2/3 at 5.47 Å", "energy_meV_per_magnetic_atom": -2.3}, {"order": "spins opposed in 2/3 of the V–V pairs at 5.08 Å and 1/3 at 5.47 Å", "energy_meV_per_magnetic_atom": -0.3}, {"order": "parallel spins", "energy_meV_per_magnetic_atom": 0}]}, "ground_state": {"method": "r²SCAN+U", "program": "dft", "energy_above_hull_meV_per_atom": 21}, "notes_on_the_results": {"notes": ["By their coarse meshes of k-points, the list's energies can be several meV off.", "Spins are parallel out to 5.08 Å, and opposed in all of the V–V pairs at 5.47 Å and in all at 7.46 Å. The spins form alternating (001) layers, 4.6 Å apart.", "This is the lowest state found from five collinear starts. The list's distances and energies, per V, are from rougher runs with fewer k-points, on the structure relaxed from parallel spins. With the full k-points, and relaxed only where that promised a gain, this state lies 2.6 meV per V below parallel spins. Relaxing this order promised next to no gain, so its structure is the one to which the parallel start relaxed. The list leaves out the state without moments, which lies at +2136."]}}